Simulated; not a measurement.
{"material": "amorphous C₄₈Si₂₇H₁₅N₁₀ at 2.221 g/cm³", "family": "covalent amorphous films", "design": {"base": "C", "second": "N", "second_percent": 10, "third": "Si", "third_percent": 27, "fourth": "H", "fourth_percent": 15, "packing": 82}, "nominal_atomic_percent": {"C": 48.0, "H": 15.0, "N": 10.0, "Si": 27.0}, "method": "One cell of this glass, which learned potentials quenched from the melt and DFT then relaxed. One cell's values scatter about the glass's. Springs hindered gas molecules from forming while it was hot, and where there is Si they also hinder any O from bonding to C or H. The density is an input. So fast a quench leaves far more dangling bonds than a real film has, and the composition may really crystallise or unmix. VASP then calculated the cells in r²SCAN+rVV10 at one k-point, without spin. A learned potential proposes how the ions follow a strain or a field, and directions in which it slides are pinned. That can leave one cell's modulus a fifth too high. The moduli are Voigt's averages, an upper bound. Neighbours are counted within 0.4 Å of the sum of their covalent radii but not across four-membered rings, and their means are over the atoms other than hydrogen. The mean bond length averages each kind of bond's median, and leaves out bonds to hydrogen. The formation energy is from the elements' crystals and molecules, with no correction. The electrons' responses are plain r²SCAN's. The spectrum is of independent electrons on a finer mesh, with the empty bands raised by HSE06's shift. The index is at 633 nm, from ε∞ in a finite field, with that spectrum's dispersion.", "check_against_measurements": {"summary": "Against measurements on deposited films, at their measured densities, this method's mean error, and its root-mean-square error in a change, were: Young's modulus 15% high and 31% (9 cases, and 4 with no value); index 31% high and 76% (10 cases, and 7 with no value); dielectric constant κ 4% low and 23% (13 cases, and 1 with no value). Over amorphous materials of all sorts, they were 1% high and 2% for 50 bond lengths, and 1% high and 13% for 53 coordination numbers. The index did no better than predicting no change. No formation energy or thermal conductivity was compared.", "properties": {"Young's modulus": {"bar": "missed, with an error in a change of 31%, against a bar of 22% and 143% for predicting no change", "least_change_taken_as_resolved": "37%"}, "dielectric constant κ": {"bar": "missed, with an error in a change of 23%, against a bar of 15% and 40% for predicting no change", "least_change_taken_as_resolved": "27%"}, "mean bond length": {"bar": "missed, with an error in a change of 2.7% among films, against a bar of 2% and 22% for predicting no change", "least_change_taken_as_resolved": "4%"}, "mean coordination number": {"bar": "missed, with an error in a change of 13% (15% among films), against a bar of 10% and 69% for predicting no change", "least_change_taken_as_resolved": "17%"}}, "failed": {"refractive index": "an error in a change of 76%, against a bar of 3.5% and 18% for predicting no change"}}, "atoms_in_the_cell": {"C": 53, "H": 17, "N": 11, "Si": 30}, "density_g_per_cm3": 2.221, "youngs_modulus_gpa": 149.189, "mean_coordination": 3.372, "mean_bond_length_angstrom": 1.747, "formation_energy_ev_per_atom": 0.107, "pressure_gpa": -1.892, "bulk_modulus_gpa": 100.674, "shear_modulus_gpa": 59.532, "failures": [], "structure_from_the_learned_potential": {"cubic_cell_side_angstrom": 10.726, "positions_angstrom": {"C": [[1.812, 9.062, 8.01], [5.938, 5.937, 10.342], [2.673, 3.685, 1.559], [8.033, 3.831, 6.882], [9.292, 5.996, 6.781], [6.844, 0.882, 6.23], [5.207, 3.137, 7.103], [6.478, 3.207, 4.249], [7.119, 1.008, 10.023], [3.193, 6.653, 0.929], [0.256, 7.88, 0.535], [4.194, 0.003, 0.871], [3.478, 9.027, 5.521], [5.107, 4.79, 10.477], [10.62, 10.354, 8.81], [10.216, 10.544, 7.478], [3.004, 8.365, 8.374], [8.464, 7.488, 10.669], [3.956, 2.036, 9.948], [1.075, 9.678, 9.035], [2.213, 8.715, 5.604], [0.995, 1.359, 0.732], [0.032, 2.671, 5.443], [7.781, 4.916, 1.725], [4.114, 0.866, 10.648], [2.998, 7.729, 9.596], [3.788, 0.644, 7.327], [7.549, 8.582, 10.503], [4.183, 1.443, 4.577], [9.762, 10.723, 9.989], [8.829, 4.78, 7.499], [1.362, 4.048, 1.832], [0.391, 6.75, 3.932], [6.111, 6.598, 4.721], [7.292, 6.089, 5.255], [10.246, 2.957, 9.318], [10.545, 7.682, 3.122], [9.524, 2.466, 4.575], [0.159, 4.297, 2.073], [0.819, 3.756, 5.209], [1.246, 0.325, 1.575], [9.759, 7.689, 0.187], [6.164, 8.443, 10.672], [4.744, 9.327, 5.385], [0.21, 9.983, 6.43], [3.578, 0.885, 3.615], [1.351, 9.228, 6.679], [3.934, 7.293, 10.531], [6.76, 2.089, 9.285], [8.513, 6.666, 5.831], [0.598, 5.58, 9.141], [5.407, 7.25, 10.482], [9.133, 3.843, 3.98]], "H": [[0.333, 1.888, 6.132], [3.966, 10.665, 8.146], [7.868, 9.776, 8.229], [10.114, 10.118, 0.104], [9.9, 1.799, 3.777], [9.281, 10.284, 2.962], [9.849, 2.466, 8.421], [1.479, 9.652, 10.035], [8.889, 7.605, 5.441], [10.625, 10.146, 5.402], [3.057, 3.046, 2.373], [3.866, 8.356, 7.72], [7.933, 5.763, 2.412], [5.248, 4.212, 7.314], [2.816, 0.371, 6.908], [9.571, 7.454, 2.688], [9.338, 0.414, 7.258]], "N": [[5.103, 8.498, 2.608], [2.406, 3.449, 7.684], [1.757, 6.021, 6.346], [2.4, 9.003, 2.496], [7.3, 9.295, 4.396], [8.867, 2.158, 1.268], [6.077, 2.64, 1.302], [3.318, 6.763, 3.916], [3.775, 4.395, 5.165], [4.936, 4.939, 2.617], [6.909, 10.631, 1.889]], "Si": [[7.347, 9.687, 6.169], [6.877, 2.398, 7.458], [4.896, 3.081, 5.253], [3.971, 5.018, 1.181], [6.302, 3.912, 2.458], [7.251, 1.41, 1.081], [7.65, 1.653, 4.677], [2.279, 2.602, 0.055], [1.928, 7.046, 4.912], [7.788, 5.695, 10.719], [3.507, 7.717, 2.483], [0.378, 6.236, 7.388], [2.889, 10.634, 2.236], [1.269, 3.737, 9.036], [9.105, 3.706, 2.119], [3.775, 2.366, 8.005], [5.853, 8.38, 4.221], [1.583, 6.858, 10.428], [7.847, 10.507, 3.332], [4.558, 5.612, 4.171], [5.031, 0.331, 5.976], [5.631, 9.582, 1.329], [0.718, 9.061, 2.052], [2.292, 4.342, 6.142], [9.495, 4.689, 9.264], [8.025, 10.178, 9.645], [5.586, 3.077, 10.402], [10.684, 4.885, 3.992], [10.051, 1.708, 10.711], [7.701, 4.302, 5.098]]}}, "structure_relaxed_by_dft": {"cubic_cell_side_angstrom": 10.726, "positions_angstrom": {"C": [[1.86, 9.087, 8.0], [5.929, 5.909, 10.353], [2.658, 3.66, 1.61], [8.051, 3.776, 6.91], [9.339, 5.94, 6.759], [6.83, 0.837, 6.218], [5.214, 3.135, 7.105], [6.49, 3.213, 4.26], [7.112, 0.973, 10.036], [3.161, 6.632, 0.913], [0.282, 7.892, 0.568], [4.217, 10.693, 0.829], [3.504, 9.001, 5.538], [5.071, 4.758, 10.461], [10.625, 10.342, 8.801], [10.198, 10.506, 7.463], [3.049, 8.401, 8.369], [8.48, 7.46, 10.715], [3.935, 2.053, 9.953], [1.094, 9.688, 9.024], [2.202, 8.781, 5.56], [1.018, 1.346, 0.72], [0.034, 2.687, 5.488], [7.781, 4.894, 1.761], [4.068, 0.868, 10.657], [3.008, 7.759, 9.602], [3.755, 0.672, 7.27], [7.551, 8.562, 10.497], [4.201, 1.487, 4.54], [9.772, 10.718, 9.979], [8.863, 4.756, 7.496], [1.359, 4.038, 1.84], [0.381, 6.757, 3.917], [6.121, 6.595, 4.685], [7.306, 6.095, 5.273], [10.259, 2.971, 9.327], [10.535, 7.724, 3.141], [9.535, 2.458, 4.618], [0.148, 4.301, 2.068], [0.835, 3.759, 5.229], [1.271, 0.314, 1.548], [9.768, 7.67, 0.229], [6.175, 8.419, 10.616], [4.769, 9.295, 5.397], [0.189, 9.937, 6.422], [3.517, 1.194, 3.456], [1.377, 9.234, 6.665], [3.933, 7.287, 10.518], [6.746, 2.045, 9.286], [8.523, 6.655, 5.828], [0.605, 5.595, 9.176], [5.411, 7.208, 10.472], [9.14, 3.825, 4.007]], "H": [[0.319, 1.938, 6.229], [3.912, 10.666, 8.07], [7.91, 9.749, 8.232], [10.114, 10.116, 0.101], [9.924, 1.788, 3.822], [9.28, 10.273, 2.99], [9.828, 2.491, 8.433], [1.505, 9.676, 10.023], [8.871, 7.641, 5.529], [10.597, 10.076, 5.39], [3.009, 2.881, 2.377], [3.918, 8.335, 7.72], [7.949, 5.727, 2.468], [5.288, 4.209, 7.329], [2.772, 0.448, 6.836], [9.537, 7.549, 2.724], [9.312, 0.371, 7.242]], "N": [[5.118, 8.489, 2.565], [2.416, 3.503, 7.706], [1.765, 6.078, 6.343], [2.423, 9.005, 2.449], [7.282, 9.306, 4.412], [8.881, 2.135, 1.269], [6.078, 2.619, 1.321], [3.332, 6.794, 3.902], [3.779, 4.455, 5.19], [4.914, 4.919, 2.625], [6.918, 10.614, 1.891]], "Si": [[7.213, 9.618, 6.218], [6.872, 2.355, 7.453], [4.866, 3.102, 5.241], [3.953, 4.998, 1.178], [6.292, 3.904, 2.479], [7.25, 1.395, 1.092], [7.638, 1.669, 4.698], [2.293, 2.628, 0.066], [1.934, 7.083, 4.887], [7.784, 5.685, 0.038], [3.516, 7.709, 2.441], [0.362, 6.272, 7.404], [2.939, 10.672, 2.265], [1.268, 3.785, 9.046], [9.104, 3.68, 2.138], [3.768, 2.381, 7.989], [5.869, 8.35, 4.165], [1.573, 6.888, 10.403], [7.84, 10.505, 3.34], [4.571, 5.638, 4.172], [4.959, 0.373, 5.853], [5.66, 9.559, 1.271], [0.744, 9.038, 2.055], [2.304, 4.399, 6.156], [9.502, 4.709, 9.288], [8.038, 10.146, 9.653], [5.57, 3.054, 10.418], [10.676, 4.887, 4.007], [10.058, 1.699, 10.697], [7.703, 4.306, 5.147]]}}, "run_times": ["melt and quenches on learned NEPs in LAMMPS, and an anneal on PET-MAD-S 1.6, 6 runs (111 to 114 atoms): 5,587 to 6,294 s each on 4 vCPUs (AMD EPYC).", "r²SCAN+rVV10 relaxation in VASP, 6 runs (111 to 114 atoms): 270 to 616 s each on 16 vCPUs (AMD EPYC, Intel Xeon).", "r²SCAN response to a field in VASP, with no result, 3 runs: 77 to 6,672 s each on 16 vCPUs (AMD EPYC).", "r²SCAN+rVV10 elastic constants in VASP, 6 runs (111 to 114 atoms): 601 to 1,064 s each on 16 vCPUs (AMD EPYC).", "HSE06 levels in VASP, 4 runs (111 to 114 atoms): 64 to 1,066 s each on 16 vCPUs (AMD EPYC, Intel Xeon).", "r²SCAN optical spectrum in VASP, 4 runs (111 to 114 atoms): 421 to 793 s each on 16 vCPUs (AMD EPYC).", "r²SCAN response to a field in VASP (114 atoms): 1,048 s on 16 vCPUs (Intel Xeon).", "r²SCAN+rVV10 force constants in VASP (114 atoms): 805 s on 16 vCPUs (Intel Xeon)."]}